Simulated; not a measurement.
{"formula": "Bi2MgO6", "space_group": "P4_2/mnm", "property": "shifts of the vibrations at Γ with pressure", "method": {"name": "harmonic modes at Γ, from force constants by perturbation theory in r²SCAN, in cells with 1% less and more volume, with the shape and atoms relaxed", "program": "The DFT code, with our own scripts for the modes and their slopes", "known_error": "In our tests on 14 insulators without moments, half of 62 measured slopes, all under 10 cm⁻¹ per GPa, were met within 0.4, and nine in ten within 1.1."}, "notes": ["A Grüneisen parameter is −d ln ν/d ln V, and a slope is that times the frequency over the bulk modulus, both at zero pressure and 0 K.", "In our tests, two codes' Grüneisen parameters differed by up to 0.15 for lines above 170 cm⁻¹, and mostly by up to 0.4 for those from 90 to 150, and none under 90 was compared. For a line near 90 cm⁻¹ that pressure softens fast, they were −5.9 and −4.4.", "Polar modes are taken at their transverse frequencies.", "The vibrations are calculated without spin–orbit coupling, which can shift them with such heavy atoms.", "The remaining notes are on the crystal's structure and ground state.", "The ground state's two gaps alone don't show whether spin–orbit coupling has inverted the bands."], "caution": "The crystal's structure or ground state is in some doubt; see the notes after the results.", "structure": {"cell": {"a": 4.843, "c": 9.762}, "sites": [["Bi", "4e", 0, 0, 0.333], ["Mg", "2a", 0, 0, 0], ["O", "4f", 0.3035, 0.3035, 0], ["O", "8j", 0.3075, 0.3075, 0.3344]], "relaxed_in": "r²SCAN", "starting_structure": "a calculated one from the Materials Project"}, "values": {"highest_mode_slope_cm-1_per_GPa": 7.5, "highest_mode_gruneisen_parameter": 1.55, "least_gruneisen_parameter_of_modes_from_50_cm-1": null, "modes": [{"frequency_cm-1": 68, "symmetry": "Eg", "allowed_in": "Raman", "gruneisen_parameter": -0.2, "slope_cm-1_per_GPa": -0.1, "kinetic_energy_and_motion": "Bi 96%"}, {"frequency_cm-1": 79, "symmetry": "B1g", "allowed_in": "Raman", "gruneisen_parameter": null, "slope_cm-1_per_GPa": null, "kinetic_energy_and_motion": "O 100%"}, {"frequency_cm-1": 124, "symmetry": "B1u", "allowed_in": "neither Raman nor infrared", "gruneisen_parameter": 0.5, "slope_cm-1_per_GPa": 0.4, "kinetic_energy_and_motion": "Bi 90%"}, {"frequency_cm-1": 129, "symmetry": "Eu", "allowed_in": "infrared", "gruneisen_parameter": 0.1, "slope_cm-1_per_GPa": 0.1, "kinetic_energy_and_motion": "Bi 73%, Mg 15%"}, {"frequency_cm-1": 152, "symmetry": "A1u", "allowed_in": "neither Raman nor infrared", "gruneisen_parameter": -0.7, "slope_cm-1_per_GPa": -0.8, "kinetic_energy_and_motion": "O 100%"}, {"frequency_cm-1": 154, "symmetry": "Eg", "allowed_in": "Raman", "gruneisen_parameter": 0.4, "slope_cm-1_per_GPa": 0.4, "kinetic_energy_and_motion": "Bi 81%, O 19%"}, {"frequency_cm-1": 175, "symmetry": "B2g", "allowed_in": "Raman", "gruneisen_parameter": 1.08, "slope_cm-1_per_GPa": 1.4, "kinetic_energy_and_motion": "Bi 89%"}, {"frequency_cm-1": 189, "symmetry": "A2g", "allowed_in": "neither Raman nor infrared", "gruneisen_parameter": -0.45, "slope_cm-1_per_GPa": -0.6, "kinetic_energy_and_motion": "O 100%"}, {"frequency_cm-1": 194, "symmetry": "Eu", "allowed_in": "infrared", "gruneisen_parameter": 0.14, "slope_cm-1_per_GPa": 0.2, "kinetic_energy_and_motion": "O 82%"}, {"frequency_cm-1": 210, "symmetry": "Eg", "allowed_in": "Raman", "gruneisen_parameter": 0.35, "slope_cm-1_per_GPa": 0.5, "kinetic_energy_and_motion": "O 84%, Bi 16%"}, {"frequency_cm-1": 213, "symmetry": "A1g", "allowed_in": "Raman", "gruneisen_parameter": 0.77, "slope_cm-1_per_GPa": 1.2, "kinetic_energy_and_motion": "Bi 98%"}, {"frequency_cm-1": 222, "symmetry": "Eu", "allowed_in": "infrared", "gruneisen_parameter": -0.12, "slope_cm-1_per_GPa": -0.2, "kinetic_energy_and_motion": "O 93%"}, {"frequency_cm-1": 262, "symmetry": "B1g", "allowed_in": "Raman", "gruneisen_parameter": 0.85, "slope_cm-1_per_GPa": 1.6, "kinetic_energy_and_motion": "O 100%"}, {"frequency_cm-1": 271, "symmetry": "Eu", "allowed_in": "infrared", "gruneisen_parameter": 1.84, "slope_cm-1_per_GPa": 3.6, "kinetic_energy_and_motion": "Mg 75%"}, {"frequency_cm-1": 298, "symmetry": "B2u", "allowed_in": "neither Raman nor infrared", "gruneisen_parameter": 0.36, "slope_cm-1_per_GPa": 0.8, "kinetic_energy_and_motion": "O 100%"}, {"frequency_cm-1": 298, "symmetry": "Eu", "allowed_in": "infrared", "gruneisen_parameter": 2.77, "slope_cm-1_per_GPa": 6.0, "kinetic_energy_and_motion": "Mg 83%; stretches Mg–O"}, {"frequency_cm-1": 310, "symmetry": "B1u", "allowed_in": "neither Raman nor infrared", "gruneisen_parameter": 1.15, "slope_cm-1_per_GPa": 2.6, "kinetic_energy_and_motion": "Mg 71%, O 27%"}, {"frequency_cm-1": 323, "symmetry": "A2g", "allowed_in": "neither Raman nor infrared", "gruneisen_parameter": 0.64, "slope_cm-1_per_GPa": 1.5, "kinetic_energy_and_motion": "O 100%"}, {"frequency_cm-1": 331, "symmetry": "A2u", "allowed_in": "infrared", "gruneisen_parameter": 1.12, "slope_cm-1_per_GPa": 2.7, "kinetic_energy_and_motion": "Mg 62%, O 22%, Bi 17%"}, {"frequency_cm-1": 419, "symmetry": "Eg", "allowed_in": "Raman", "gruneisen_parameter": 1.57, "slope_cm-1_per_GPa": 4.7, "kinetic_energy_and_motion": "O 97%"}, {"frequency_cm-1": 429, "symmetry": "A2u", "allowed_in": "infrared", "gruneisen_parameter": 1.63, "slope_cm-1_per_GPa": 5.0, "kinetic_energy_and_motion": "O 62%, Mg 33%; stretches Mg–O and Bi–O"}, {"frequency_cm-1": 456, "symmetry": "Eu", "allowed_in": "infrared", "gruneisen_parameter": 1.8, "slope_cm-1_per_GPa": 5.9, "kinetic_energy_and_motion": "O 91%; stretches Mg–O"}, {"frequency_cm-1": 476, "symmetry": "Eg", "allowed_in": "Raman", "gruneisen_parameter": 1.39, "slope_cm-1_per_GPa": 4.8, "kinetic_energy_and_motion": "O 99%; stretches Bi–O"}, {"frequency_cm-1": 482, "symmetry": "A1g", "allowed_in": "Raman", "gruneisen_parameter": 1.29, "slope_cm-1_per_GPa": 4.5, "kinetic_energy_and_motion": "O 99%; stretches Mg–O and Bi–O"}, {"frequency_cm-1": 495, "symmetry": "B1u", "allowed_in": "neither Raman nor infrared", "gruneisen_parameter": 1.7, "slope_cm-1_per_GPa": 6.0, "kinetic_energy_and_motion": "O 84%; stretches Mg–O"}, {"frequency_cm-1": 531, "symmetry": "B2g", "allowed_in": "Raman", "gruneisen_parameter": 1.19, "slope_cm-1_per_GPa": 4.6, "kinetic_energy_and_motion": "O 93%; stretches Mg–O and Bi–O"}, {"frequency_cm-1": 531, "symmetry": "Eg", "allowed_in": "Raman", "gruneisen_parameter": 1.89, "slope_cm-1_per_GPa": 7.2, "kinetic_energy_and_motion": "O 96%; stretches Bi–O"}, {"frequency_cm-1": 532, "symmetry": "Eu", "allowed_in": "infrared", "gruneisen_parameter": 1.98, "slope_cm-1_per_GPa": 7.6, "kinetic_energy_and_motion": "O 93%; stretches Mg–O and Bi–O"}, {"frequency_cm-1": 537, "symmetry": "A2u", "allowed_in": "infrared", "gruneisen_parameter": 1.24, "slope_cm-1_per_GPa": 4.8, "kinetic_energy_and_motion": "O 99%; stretches Bi–O"}, {"frequency_cm-1": 545, "symmetry": "Eu", "allowed_in": "infrared", "gruneisen_parameter": 1.73, "slope_cm-1_per_GPa": 6.8, "kinetic_energy_and_motion": "O 97%; stretches Bi–O"}, {"frequency_cm-1": 581, "symmetry": "A1g", "allowed_in": "Raman", "gruneisen_parameter": 1.54, "slope_cm-1_per_GPa": 6.5, "kinetic_energy_and_motion": "O 100%; stretches Bi–O"}, {"frequency_cm-1": 581, "symmetry": "B1u", "allowed_in": "neither Raman nor infrared", "gruneisen_parameter": 1.57, "slope_cm-1_per_GPa": 6.5, "kinetic_energy_and_motion": "O 91%; stretches Bi–O"}, {"frequency_cm-1": 602, "symmetry": "B1u", "allowed_in": "neither Raman nor infrared", "gruneisen_parameter": 1.28, "slope_cm-1_per_GPa": 5.6, "kinetic_energy_and_motion": "O 91%; stretches Bi–O"}, {"frequency_cm-1": 613, "symmetry": "B2g", "allowed_in": "Raman", "gruneisen_parameter": 1.34, "slope_cm-1_per_GPa": 5.9, "kinetic_energy_and_motion": "O 97%; stretches Bi–O"}, {"frequency_cm-1": 626, "symmetry": "A1g", "allowed_in": "Raman", "gruneisen_parameter": 1.44, "slope_cm-1_per_GPa": 6.5, "kinetic_energy_and_motion": "O 99%; stretches Bi–O"}, {"frequency_cm-1": 662, "symmetry": "A2u", "allowed_in": "infrared", "gruneisen_parameter": 1.61, "slope_cm-1_per_GPa": 7.7, "kinetic_energy_and_motion": "O 100%; stretches Bi–O"}, {"frequency_cm-1": 674, "symmetry": "B2g", "allowed_in": "Raman", "gruneisen_parameter": 1.55, "slope_cm-1_per_GPa": 7.5, "kinetic_energy_and_motion": "O 99%; stretches Bi–O"}], "bulk_modulus_GPa": 139, "percent_change_of_axes_for_1_percent_of_volume": {"a": 0.41, "c": 0.19}}, "ground_state": {"method": "r²SCAN", "program": "dft", "energy_above_hull_meV_per_atom": 14, "magnetic_order": "none"}, "notes_on_the_results": {"notes": ["The line at 79 cm⁻¹ moves too unevenly on the two sides to have a single slope. Squeezing and stretching give Grüneisen parameters of −6.42 and −0.73. Any other figure for such a line is the mean of the two sides', and counts as no value.", "A separate calculation of its harmonic spectrum, by frozen waves, found no imaginary mode at its own wavevectors.", "The remaining notes are on the crystal's structure and ground state.", "In r²SCAN, a gap as narrow as this crystal's is often half the real one, or less."]}, "run_times": {"this_property": ["r²SCAN relaxation in a fixed cell, 5 runs (18 atoms, 192 k-points): from 8 s (2 steps) to 13 s (4 steps) on 16 vCPUs (AMD EPYC), summing to 51 s.", "r²SCAN DFPT Γ-point phonons with their ground state, 3 runs (18 atoms, 192 k-points): 60 to 71 s each on 16 vCPUs (AMD EPYC), summing to 3.3 min.", "Together these used 66 vCPU-minutes."]}}